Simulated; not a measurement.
{"formula": "Sc2NiPt2", "space_group": "Immm", "property": "relaxed structure and formation energy", "method": {"name": "r²SCAN", "program": "dft", "known_error": "On magnetic metals in our tests, it missed measured formation enthalpies by 0.08 eV per atom and volumes by 2% on average. Its competing phases and elements may have used any of our builds. Put on one zero, their energies agreed within 0.13 meV per atom in nine of ten, but about one magnetic run in fifty ended in another state."}, "notes": ["A learned potential took the relaxation's first steps, and DFT finished it. No distortion of lower symmetry was looked for, except any that an order of spins or orbitals brings, so the crystal may be unstable against one.", "The values with spin–orbit coupling rest on a further run, with no atom moved and the spins started along c. All the others leave it out.", "The hull is built from a list of measured and predicted phases of these elements, in the same method. Most of those were relaxed by a learned potential and then loosely by DFT, which in a few left the potential's cell as it was.", "In our tests the cohesive energies of 22 transition metals missed by 0.4 eV per atom on average, and a compound carries its elements' errors in proportion.", "The states at the Fermi level are averaged over about 0.1 eV.", "The formation energy is relative to hcp Sc (ferromagnetic in r²SCAN, unlike the real metal; the moments lower that metal by about 40 meV per Sc atom), ferromagnetic fcc Ni and fcc Pt.", "Our list of phases has no other structure of this formula, so none was compared."], "caution": "Some of these results are doubtful; see the notes after them.", "values": {"formation_energy_eV_per_atom": -0.96, "energy_above_hull_meV_per_atom": 105, "cohesive_energy_eV_per_atom": 5.77, "band_gap_eV": 0.0, "states_at_fermi_level_per_eV_per_atom": 0.91, "unenhanced_sommerfeld_coefficient_mJ_per_K2_per_mol_of_atoms": 2.15, "density_g_per_cm3": 10.33, "volume_Å3_per_atom": 17.32, "magnetic_order": "ferromagnetic", "kind_of_order_is_decided_in_this_method": false, "net_moment_μB_per_formula_unit": 0.19, "formation_energy_with_spin_orbit_eV_per_atom": -0.953, "band_gap_with_spin_orbit_eV": 0.0, "dimensions_of_bonding": 3, "is_polar": false, "nearest_neighbours_Å": {"Ni–Pt": 2.51, "Sc–Pt": 2.71}, "neighbours": {"Sc": "6 Pt (2 at 2.71 and 4 at 2.88 Å), 5 Sc (1 at 3.04 and 4 at 3.52 Å) and 4 Ni (2 at 3.09 and 2 at 3.13 Å)", "Ni": "4 Pt at 2.51 Å and 8 Sc (4 at 3.09 and 4 at 3.13 Å) [distorted icosahedron]", "Pt": "2 Ni at 2.51 Å, 2 Pt at 2.63 and 2.86 Å and 6 Sc (2 at 2.71 and 4 at 2.88 Å)"}, "lowest_mixture_of_other_formulas": [{"formula": "ScPt", "space_group": "Cmcm", "share_of_atoms": 0.6, "formation_energy_eV_per_atom": -1.32, "structure_is_from": "OQMD"}, {"formula": "ScNi2Pt", "space_group": "P4/mmm", "share_of_atoms": 0.4, "formation_energy_eV_per_atom": -0.682, "structure_is_from": "Alexandria"}], "energy_above_that_mixture_meV_per_atom": 105}, "structure": {"cell": {"a": 4.14, "b": 5.482, "c": 7.632}, "sites": [["Sc", "4i", 0, 0, 0.301], ["Ni", "2b", 0, 0.5, 0.5], ["Pt", "4g", 0, 0.2605, 0]], "relaxed_in": "r²SCAN", "before_relaxation": {"source": "a calculated one from the Alexandria database", "space_group": "Immm", "cell": {"a": 4.178, "b": 5.528, "c": 7.671}, "sites": [["Sc", "4i", 0, 0, 0.3001], ["Ni", "2b", 0, 0.5, 0.5], ["Pt", "4g", 0, 0.2619, 0]]}}, "notes_on_the_results": {"notes": ["The ScPt in the mixture lies 15 meV per atom below a measured form, which is in space group Pm-3m (COD 1523662).", "The magnetic order is undecided, since the lowest states are too close to rank with confidence. DFT often gives a metal weak moments that the real one lacks, so this one's may not be real.", "Its states at the Fermi level have no value with spin–orbit coupling, since the ground state and the further runs with it and without it don't all have the same net moment, which may or may not be the coupling's doing."]}, "run_times": {"relaxation_and_ground_state": ["The learned potential PET-OMat, first guess at the structure, which DFT may not use (5 atoms): 10 s on 4 vCPUs (AMD EPYC).", "r²SCAN single point, 13 runs: from 6 s (5 atoms, 500 k-points, light settings) to 34 s (5 atoms, 500 k-points, spin-polarised, light settings) on 4 vCPUs, summing to 3.1 min.", "r²SCAN single point, 3 runs (10 atoms, spin-polarised, light settings): from 17 s to 27 s (both of those: 288 k-points) on 16 vCPUs (Intel Xeon), summing to 70 s.", "r²SCAN relaxation, 2 runs (5 atoms, 576 k-points, spin-polarised, 5 steps): 10 to 12 s each on 16 vCPUs (AMD EPYC).", "r²SCAN single point with band energies (5 atoms, 1,152 k-points, bands at 398 k-points, spin-polarised): 15 s on 16 vCPUs (AMD EPYC).", "r²SCAN single point with density of states (5 atoms, 7×7×7 k-mesh, 14×14×14 k-mesh for the density of states, spin-polarised): 13 s on 16 vCPUs (Intel Xeon).", "r²SCAN+SOC single point with density of states (5 atoms, 7×7×7 k-mesh, 14×14×14 k-mesh for the density of states): 24 s on 16 vCPUs (AMD EPYC).", "Together these used 52 vCPU-minutes."]}}